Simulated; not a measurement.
{"formula": "Bi4Te3S3", "space_group": "R3m", "property": "lattice thermal conductivity", "of": {"temperature_K": 600}, "method": {"name": "the phonons' Boltzmann equation with three-phonon, four-phonon and isotope scattering, and wave-like tunnelling between branches, on forces from r²SCAN+rVV10", "program": "The DFT code, phono3py 4.13 and FourPhonon 1.3, with our own scripts for the force constants", "known_error": "In our tests near 300 K, some in PBEsol, crystals that were too anharmonic for this method or had imaginary modes came out at 0.3 to 4 times the measured value."}, "notes": ["Te and S are ordered here on sites with like surroundings, over which a real sample may mix them at random. The conductivity is the ordered model's. Scattering by disorder is left out, so the disordered alloy's may be several times lower, above all where it mixes unlike masses.", "An element's sites are numbered in the order in which the structure lists them.", "Wavevectors q are in the reciprocal axes of the conventional cell.", "The vibrations are calculated without spin–orbit coupling, which can shift them with such heavy atoms.", "The remaining notes are on the crystal's structure and ground state.", "Without spin–orbit coupling, the gap in r²SCAN+rVV10 of a compound of Pb, Bi or Po can be far wider than the real one, as it is in PbTe and Bi₂Te₃.", "With spin–orbit coupling a gap in r²SCAN+rVV10 is usually too narrow, so it needn't be nearer the real one than the gap without."], "caution": "Some of these results are doubtful; see the notes after them.", "values": {"conductivity_W_per_m_K": null}, "structure": {"cell": {"a": 4.197, "c": 59.633}, "sites": [["Bi", "3a", 0, 0, 0], ["Bi", "3a", 0, 0, 0.1013], ["Bi", "3a", 0, 0, 0.4937], ["Bi", "3a", 0, 0, 0.6072], ["Te", "3a", 0, 0, 0.1907], ["Te", "3a", 0, 0, 0.4046], ["Te", "3a", 0, 0, 0.9103], ["S", "3a", 0, 0, 0.3038], ["S", "3a", 0, 0, 0.689], ["S", "3a", 0, 0, 0.7979]], "relaxed_in": "r²SCAN+rVV10", "starting_structure": "a calculated one from the Materials Project"}, "ground_state": {"method": "r²SCAN+rVV10", "program": "dft", "energy_above_hull_meV_per_atom": 14, "magnetic_order": "none"}, "notes_on_the_results": {"notes": ["The conductivity isn't settled, since at 600 K the calculated widths of its phonons are on average 10.2% of their frequencies, and we trust this perturbation theory only up to 8%. The fitted force constants give no imaginary phonon.", "Much of the heat would pass by tunnelling between modes, which this method overestimates in a crystal of weakly bound layers, chains or molecules. The solution itself came to 0.87 W/(m K), as a mean over directions. That and the figures below may be far off, and count as no values. In our tests, crystals that were too anharmonic mostly came out at 0.4 to 0.9 times their measured conductivities, but CuI at 4 times. The force constants were fitted to the forces in 142 randomly displaced supercells, with Born charges found by perturbation theory with r²SCAN.", "By direction, the solution came to 1.14 W/(m K) in the plane of a and b, and 0.34 along c. The lowest isn't settled, since much of it is tunnelling between modes, which this method overestimates across weakly bound layers or chains.", "The heat capacity is 1.36 MJ/(m³ K). In displacements as large as classical thermal motion's, the cubic forces are 27% of the harmonic ones. The strongest bonds set that figure, which says little of a loosely held atom. Over all the modes, most of which carry little heat, the phonons' widths are on average 10.2% of their frequencies. Four-phonon collisions make 17% of the scattering of those that carry the heat.", "Half of the heat is carried by phonons below 27 cm⁻¹, and nine tenths below 69, in a spectrum that reaches 244. Half is carried by free paths of over 19 nm, in modes that hold 0.78% of the heat capacity. Half is carried by phonons that are faster than 1.4 km/s, and half by those that live longer than 14 ps. These medians follow whichever modes still carry the heat, so more scattering can raise them.", "By frequency, in steps of 20 cm⁻¹ from zero, the shares of the heat are 32, 42, 14, 4, 1 and 3%, with 5% above 120. By branch, counted from the lowest at each wavevector, the first 6 carry 23, 14, 9, 4, 21 and 8%, and the other 24 together 20%.", "These are the 8 modes with the largest shares of the heat on this mesh of 1,089 wavevectors, each with its number of equivalent wavevectors, its frequency, speed and lifetime, and their joint share: branch 5 at q = (0, 1/11, 1/3), ×6, 26 cm⁻¹, 2.7 km/s, 17 ps, 3.2%; branch 5 at q = (1/11, 0, 0), ×6, 26 cm⁻¹, 2.6 km/s, 16 ps, 2.9%; branch 5 at q = (0, 1/11, 2/3), ×6, 26 cm⁻¹, 2.8 km/s, 17 ps, 2.8%; branch 1 at q = (1/11, 0, 0), ×6, 13 cm⁻¹, 1.7 km/s, 29 ps, 2.5%; branch 1 at q = (1/11, 0, 1/3), ×6, 12 cm⁻¹, 1.6 km/s, 36 ps, 2.5%; branch 5 at q = (1/11, 0, 1/3), ×6, 27 cm⁻¹, 2.4 km/s, 15 ps, 2.2%; branch 5 at q = (0, 1/11, 1), ×6, 27 cm⁻¹, 2.6 km/s, 17 ps, 2.1%; branch 1 at q = (0, 1/11, 1/3), ×6, 14 cm⁻¹, 1.7 km/s, 24 ps, 1.9%. The modes nearest Γ also stand for the longer waves that the mesh misses, so their shares, and those of the lowest frequencies, depend on the mesh. The four-phonon rates are sampled at random, so the lifetime and share of a mode that is scattered mostly that way can be far off.", "It would be 18% higher without four-phonon scattering, the same with one isotope of each element, and 1% lower by relaxation times, which treat every collision as resisting the flow. Tunnelling between modes gives 27% of it, or 0.24 W/(m K), which is left out of the shares of the heat above. Our own correction for the longest sound waves, which phono3py's mesh samples poorly, gives 4% of the conductivity. In grains of 100 nm, whose walls scatter every phonon, it is 0.74 W/(m K), or 85% as much. Of the heat in those grains, tunnelling aside, half is carried below 28 cm⁻¹ and nine tenths below 89, and the lowest three branches carry 43%. Tunnelling isn't calculated again for the mean values without four-phonon scattering, with one isotope of each element and in grains, but is held at 0.24 W/(m K).", "By the fitted force constants, the lowest optical mode at Γ is 15 cm⁻¹, moving the atoms mostly perpendicular to c, with 71% of its kinetic energy on Bi (21% on Bi1 and 20% on Bi4) and 23% on Te; and the lowest mode of the waves that double the cell, at q = (0, 0, 3/2), is 11 cm⁻¹, moving the atoms mostly perpendicular to c, with 63% of its kinetic energy on Bi (32% on Bi2 and 30% on Bi3) and 33% on Te (17% on Te2 and 16% on Te1). Under 40 cm⁻¹ the fit can be off by tens of cm⁻¹, and can hide a weak instability.", "At 600 K its phonons are strongly damped. Heat then also shifts their frequencies, which is left out, and can change the value by a third or more.", "A separate calculation of its harmonic spectrum, by frozen waves, found no imaginary mode at its own wavevectors."]}, "run_times": {"this_property": ["Drawing of randomly displaced supercells: 1 s on 4 vCPUs (AMD EPYC).", "r²SCAN+rVV10 single point, 146 runs: from 7 s (40 atoms, 4 k-points) to 47 s (50 atoms, 24 k-points) on 16 vCPUs, summing to 32 min.", "r²SCAN DFPT permittivity and Born charges with their ground state (10 atoms, 169 k-points, 392-point k-mesh for the density and further k-points of its own for the field's response): 48 min on 4 vCPUs (AMD EPYC 7R43).", "phono3py and FourPhonon, phonon Boltzmann transport with three-phonon scattering and randomly sampled four-phonon processes, after a fit of force constants to given forces (10 atoms, 1,089 three-phonon q-points): 5.8 min on 16 vCPUs (Intel Xeon).", "Together these used 13 vCPU-hours."]}}